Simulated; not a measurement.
{"formula": "Sr2GaSi3", "space_group": "Pmm2", "property": "surface energy and work function", "of": {"face": "(0 0 1)", "terminations": ["Ga, with Si at 1.18 Å beneath it as cut", "Sr, with Si at 1.19 Å, Si at 2.30 Å, Sr at 3.45 Å and Si at 4.65 Å beneath it as cut"]}, "method": {"name": "r²SCAN on a slab", "program": "dft", "known_error": "In our r²SCAN tests, work functions were 0.2 eV too low on average and up to 0.7 (37 faces of 16 crystals), and five elements' mean surface energies within 21% of measurement; compounds' are untested."}, "notes": ["The surface stress is rough: in our test on one face of a metal, it went from 0.8 to 1.9 N/m with the mesh and the thickness.", "The cut breaks 20.3 Sr–Ga (3.39 Å), 10.1 Sr–Si (3.38 Å) and 5.1 Ga–Si (2.42 Å) bonds per nm², for the two new faces together.", "The slab's two sides differ, so its energy and stress are their means, and any pair of numbers is in the order of the terminations.", "The slab is bare and stoichiometric. A learned potential (PET-OMat) chose its cut and starting positions, from which r²SCAN relaxed it, with its middle held. A reconstruction may have been missed, and no other thickness was tried."], "values": {"mean_surface_energy_J_per_m2": 0.9, "work_function_eV": [5.11, 1.78], "mean_tensile_surface_stress_averaged_over_directions_N_per_m": 1.4, "outer_atoms_move_out_from_slab_middle_A": [{"Ga": 0.39}, {"Sr": -0.13}]}, "structure": {"cell": {"a": 4.189, "b": 4.713, "c": 7.067}, "sites": [["Sr", "1a", 0, 0, 0], ["Sr", "1c", 0.5, 0, 0.4885], ["Ga", "1b", 0, 0.5, 0.6628], ["Si", "1b", 0, 0.5, 0.3208], ["Si", "1d", 0.5, 0.5, 0.1636], ["Si", "1d", 0.5, 0.5, 0.8304]], "relaxed_in": "r²SCAN", "starting_structure": "a calculated one from the Alexandria database", "slab": {"atoms": 12, "thickness_A": 14.1, "surface_cell": {"a": 4.19, "b": 4.71, "gamma": 90.0}}}, "ground_state": {"method": "r²SCAN", "program": "dft", "energy_above_hull_meV_per_atom": 26, "magnetic_order": "none"}, "notes_on_the_results": {"notes": ["Another cut of this face gives 0.77 J/m², as the mean of its two sides."]}, "run_times": {"this_property": ["The learned potential PET-OMat, first guess at the structure, which DFT may not use (6 atoms): 13 s on 4 vCPUs (AMD EPYC).", "The learned potential PET-OMat, screening and relaxations of candidate slabs, 3 runs (at most 112 atoms): from 40 s (1 face) to 3.5 min (13 faces) on 16 vCPUs, summing to 5.0 min.", "r²SCAN relaxation in a fixed cell, 4 runs (cell with vacuum): from 24 s (12 atoms, 72 k-points, 5 steps) to 2.5 min (30 atoms, 30 k-points, 6 steps) on 16 vCPUs (Intel Xeon), summing to 5.0 min.", "r²SCAN single point, 8 runs: from 14 s (6 atoms, 1,536 k-points) to 94 s (30 atoms, 63 k-points, cell with vacuum) on 16 vCPUs (Intel Xeon), summing to 5.7 min.", "Together these used 4.2 vCPU-hours.", "These runs were for 4 cuts of its faces together."]}}